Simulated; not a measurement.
{"formula": "ScTa3C4", "space_group": "Cmmm", "property": "orbital make-up of the electronic states", "method": {"name": "r²SCAN, with Löwdin's projections of the states", "program": "our DFT code", "known_error": "In our tests on 61 crystals, our DFT code and VASP agreed within 0.05 eV on a centre and 1 point on a share nine times in ten, but another choice of orbitals often changes a share by 10 to 60% of itself, and typically moves a centre by 0.1 eV, or by 0.3 for an early metal's d and 0.7 for a metal's p."}, "notes": ["Our DFT code projects the states on free atoms' orbitals, made orthogonal by Löwdin's method, and our own script averages over energy, so counts and shares are approximate.", "A shell's centre is the mean energy of the middle 80% of its filled states, over all its element's atoms, and its marks are the means around their 10% and 90% points. Its count includes its share of the bonds, so a formally empty shell has one too.", "Energies are from the Fermi level, and states are counted down to −17 eV. A shell may have gaps between its marks, so its centre is a mean and needn't be a level. Weight in a distant band can pull a mark far out, and the centre too.", "Densities of states are of both spins, and are converged to about 5%, except beside narrow peaks and in dips. Those at the Fermi level are averaged over about 0.1 eV, so beside a steep edge they take in its tail.", "The rest of the states lies in shells that aren't named, such as most elements' outer s, or in no orbital, as between the atoms. Most metals' empty p shells aren't projected on, so their neighbours' counts and shares take in part of that weight.", "The d shell of Sc is wide enough to take in part of the neighbours' states, so its weight in the filled states and at the Fermi level can be too high.", "These states are calculated without spin–orbit coupling, which would split Ta 5d."], "structure": {"cell": {"a": 6.367, "b": 8.967, "c": 3.171}, "sites": [["Sc", "2a", 0, 0, 0], ["Ta", "2b", 0.5, 0, 0], ["Ta", "4f", 0.25, 0.25, 0.5], ["C", "4h", 0.2585, 0, 0.5], ["C", "4i", 0, 0.253, 0]], "relaxed_in": "r²SCAN", "starting_structure": "a calculated one from the Alexandria database"}, "values": {"filled_shells": {"Sc 3d": {"electrons_per_atom": 1.9, "centre_eV": null, "lower_mark_eV": null, "upper_mark_eV": -1.4}, "Ta 5d": {"electrons_per_atom": 3.6, "centre_eV": null, "lower_mark_eV": null, "upper_mark_eV": -1.6}, "C 2p": {"electrons_per_atom": 3.4, "centre_eV": -4.18, "lower_mark_eV": -6.3, "upper_mark_eV": -1.8}}, "states_at_the_fermi_level_per_eV_per_atom": 0.26, "mean_states_per_eV_per_atom_in_ranges_from_the_fermi_level": {"−1.5 to 0 eV": 0.18, "−0.3 to 0 eV": 0.26, "0 to 0.3 eV": 0.26, "0 to 1.5 eV": 0.3}, "shares_at_the_fermi_level_percent": {"Ta 5d": 59, "C 2p": 27, "Sc 3d": 10, "the rest": 4}, "states_at_the_fermi_level_per_eV_per_atom_of_its_element": {"Sc 3d": 0.2, "Ta 5d": 0.41, "C 2p": 0.14}}, "ground_state": {"method": "r²SCAN", "program": "our DFT code", "energy_above_hull_meV_per_atom": 0, "magnetic_order": "none"}, "notes_on_the_results": {"notes": ["Part of Sc 3d lies far down, among the s bands, which pull its lower mark down to −10.2 eV, and can pull its centre too, which comes out at −3.99 eV, so neither is given as a value.", "Part of Ta 5d lies far down, among the s bands, which pull its lower mark down to −10.9 eV, and can pull its centre too, which comes out at −4.89 eV, so neither is given as a value.", "Within 1.5 eV of the Fermi level the density of states, per eV and atom and averaged over about 0.1 eV, is highest (0.34) at +0.95 eV. Within 1.5 eV of the Fermi level it is lowest (0.13) at −1.45 eV."]}, "run_times": {"this_property": ["Our DFT code, r²SCAN single point with density of states (8 atoms, 539 k-points, 3,549-point k-mesh for the density of states): 17 s on 16 vCPUs (AMD EPYC)."]}}